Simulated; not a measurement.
{"formula": "Ag2ZnSnCl6", "space_group": "R3", "property": "band gap", "method": {"name": "HSE06, without phonons or spin–orbit coupling, but for the values that name the coupling", "program": "dft", "known_error": "In our tests on 80 compounds of Cu or Ag, HSE06 missed the measured gap by 0.35 eV on average, and was usually too narrow."}, "notes": ["The change that spin–orbit coupling makes to the gap is from HSE06 made self-consistent with it.", "Coordinates of k are in the reciprocal axes of the conventional cell."], "structure": {"cell": {"a": 6.77, "c": 18.294}, "sites": [["Ag", "3a", 0, 0, 0], ["Ag", "3a", 0, 0, 0.4845], ["Zn", "3a", 0, 0, 0.6924], ["Sn", "3a", 0, 0, 0.1976], ["Cl", "9b", 0.0196, 0.37, 0.4281], ["Cl", "9b", 0.0432, 0.6693, 0.2718]], "relaxed_in": "r²SCAN", "starting_structure": "a calculated one from the Alexandria database"}, "values": {"band_gap_eV": 3.72, "gap_type": "indirect", "valence_top_at": "zone-boundary point k = (0, 0.5, 1)", "conduction_bottom_at": "zone-boundary point k = (0.5, 0, 0.5)", "least_direct_gap_eV": 4.02, "least_direct_gap_at": "zone-boundary point k = (0.5, 0, 0.5)", "band_gap_with_spin_orbit_eV": 3.68, "least_direct_gap_with_spin_orbit_eV": 3.98}, "ground_state": {"method": "r²SCAN", "program": "dft", "energy_above_hull_meV_per_atom": 53, "band_gap_eV": 3.01, "band_gap_with_spin_orbit_eV": 2.97, "magnetic_order": "none"}, "run_times": {"this_property": ["HSE06 single point with band energies, 2 runs (10 atoms): 12 s (16 k-points, bands at 1 k-point) and 22 s (25 k-points, bands at 4 k-points) on 16 vCPUs (Intel Xeon).", "HSE06+SOC single point with band energies (10 atoms, 16 k-points, bands at 1 k-point): 1.9 min on 16 vCPUs (Intel Xeon).", "Together these used 40 vCPU-minutes."]}}